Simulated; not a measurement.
{"formula": "Sr3Sc2Ge3O12", "space_group": "Ia-3d", "property": "effective masses", "method": {"name": "r²SCAN without spin–orbit coupling or phonons, as the bare bands' conductivity masses, averaged over each edge's carriers at 300 K", "program": "The DFT code and BoltzTraP2 26.3.1", "known_error": "We have no test on bands as narrow as its holes', whose masses depend strongly on the functional, and whose real carriers often hop as small polarons, while in our tests the electrons' masses of 12 semiconductors were 8% off HSE06's."}, "notes": ["The distance to the next band is the least at one k-point, among the states within 0.1 eV of the edge.", "The remaining notes are on the crystal's structure and ground state.", "The gap in r²SCAN is typically 20 to 30% too narrow, by our tests."], "structure": {"cell": {"a": 12.809}, "sites": [["Sr", "24c", 0.125, 0, 0.25], ["Sc", "16a", 0, 0, 0], ["Ge", "24d", 0.375, 0, 0.25], ["O", "96h", 0.0385, 0.0483, 0.6534]], "relaxed_in": "r²SCAN", "starting_structure": "a calculated one from the Materials Project"}, "values": {"electron_mass_mₑ": 0.49, "electron_density_of_states_mass_mₑ": 0.47, "effective_density_of_conduction_states_at_300_K_per_cm3": 8.2e+18, "conduction_bottom_at": "Γ", "distance_to_the_next_conduction_band_eV": 1.04, "hole_mass_mₑ": 4.1, "hole_density_of_states_mass_mₑ": 6.0, "effective_density_of_valence_states_at_300_K_per_cm3": 3.7e+20, "valence_top_at": "Γ", "distance_to_the_next_valence_band_eV": 0.0}, "ground_state": {"method": "r²SCAN", "program": "dft", "energy_above_hull_meV_per_atom": 0, "magnetic_order": "none"}, "notes_on_the_results": {"notes": ["Three bands meet at the valence top, to within 5 meV."]}, "run_times": {"this_property": ["r²SCAN single point with band energies, 6 runs (80 atoms, 2×2×2 k-mesh): from 30 s (bands at 8 k-points) to 8.4 min (bands at 320 k-points) on 16 vCPUs, summing to 16 min.", "BoltzTraP2, band interpolation and Boltzmann transport (80 atoms, 27 bands, 58 irreducible k-points): 4 s on 4 vCPUs (AMD EPYC).", "Together these used 4.2 vCPU-hours."]}}